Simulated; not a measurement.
{"step": "CH3OH* → CH3* + OH*", "face": "NiAl(100)", "about": "Part of a network of reactions for the thermal atomic layer deposition of NiAl on itself. The slab was cut from the crystal at rev-vdW-DF2's lattice (a = 2.881 Å), and is 8.6 Å thick, with its lowest 57% of atoms held and Al outermost. In rev-vdW-DF2 its surface energy is 26% above that of the lowest face that was tried, (110), at chemical potentials midway between those of the film's equilibria with its two neighbouring solids. In rev-vdW-DF2's tests of this slab with Cl, CO and an adatom, a finer k-mesh than the energies' moved an energy of adsorption by up to 0.02 eV (1.4%), a wider cell (where the site was the same) by 0.007 eV (0.4%), and more held layers by 0.03 eV (1.9%), where the percentages are of those energies' mean size.", "method": "Plane-wave PAW DFT in our DFT code. rev-vdW-DF2 made the structures and vibrations, from starts that learned potentials proposed, and r²SCAN+rVV10, optB88-vdW and RPBE are single points on those structures. optB88-vdW is close kin to rev-vdW-DF2, so their agreement shows little, and RPBE has no dispersion, so it binds large fragments too weakly. A star marks what is adsorbed. Each fragment is alone in its cell on a clean face, where a film that grows is crowded and rough. Energies are electronic, with no zero-point energy unless they say so. The slab is Al48Ni36, with its lowest 48 atoms held, in a cell of 1.00 nm² by 25 Å, with a dipole correction. Its k-mesh is 2×2 shifted for structures and 3×3 shifted for energies, which are extrapolated from a Gaussian smearing of 0.2 eV. Each energy had a search for lower electronic states. rev-vdW-DF2's also tested for a magnet, and the other methods have spin only where it found one. Wavenumbers are with the slab held still, so by the reduced mass the stretch of a bond to one of its atoms is too low, by up to about half where that atom is much the lighter. Reactants and products are each at their lowest found, and apart, from runs that aren't among those timed here. Free molecules and solids were relaxed in rev-vdW-DF2 too, in cells and meshes of their own, and each method has one cutoff for them and the slab. Atoms count as bonded within 1.22 times the sum of their covalent radii plus 0.1 Å, and hollows of different stacking aren't told apart.", "search": "The learned potential PET-MAD began 18 scans and 40 guesses with the bonds half made, and refined the lowest, which it also tried at 24 other places. Another learned potential climbed from 32 copies of the lowest tops. DFT tried 4 of the lowest paths, and a lower one may exist. Moves between sites and conformers are taken to be faster than the step. One calculator jumped between all these structures, which is the likely cause of any warning on its trajectory's energy.", "known_errors": ["Against 15 barriers of small molecules on Ru, Rh, Ir and NiAl, derived from measurements (three are those of functionals that match molecular beams, one of them RPBE), the mean absolute error was 0.41 eV (46% of the mean size) in rev-vdW-DF2, 0.50 (55%) in r²SCAN+rVV10, 0.35 (39%) in optB88-vdW and 0.16 (18%) in RPBE. On average rev-vdW-DF2 put the 7 from the gas 0.56 eV (77%) too low, the 5 splittings on the surface 0.29 eV (31%) too low and the 3 recombinations 0.28 eV (22%) too high. In rev-vdW-DF2, 29 differences between them of over 0.2 eV (0.87 on average) were 58% off, and 86% had the right sign. So rev-vdW-DF2 missed our pass mark (0.2 eV and 25%, with differences under 50% off and 85% right in sign). RPBE met it. Trends between faces are barely tested. No measured case had a halogen, a precursor or a large ligand, or was on Mo or a silicide.", "A random 162 steps were searched again on PET-MAD alone, about three times as hard and from another seed. In rev-vdW-DF2 its top was over 0.1 eV lower (about 14% of a typical barrier) in 24, and that much higher in 11. Only 10 of the lower ones were converged saddles that lead to the products, and those were at most 0.5 eV lower.", "As a test of the program alone, VASP made r²SCAN+rVV10 single points on the same structures for 1099 steps of smaller fragments without spin. Its barriers differed from our DFT code's by a mean 0.004 eV (0.6% of their mean size), and by at most 0.03."], "outcome": "The top is a saddle that was converged on DFT's forces, with a negative curvature along its mode. DFT relaxations from its two sides gave the structures before and after it. Those could stop at 0.05 eV/Å, so either may be a shelf and no true minimum.", "top_above_the_reactants_eV": {"rev-vdW-DF2": 0.99, "r²SCAN+rVV10": 0.92, "optB88-vdW": 0.9, "RPBE": 0.9, "range": "0.09 eV, 10% of their mean size (0.09 eV without RPBE)"}, "top_above_the_free_molecule_eV": {"rev-vdW-DF2": -0.04, "r²SCAN+rVV10": -0.24, "optB88-vdW": -0.16, "RPBE": 0.38, "range": "0.62 eV, 302% of their mean size (0.20 eV without RPBE)", "signs": "differ, but only by RPBE's"}, "reaction_energy_eV": {"rev-vdW-DF2": -2.28, "r²SCAN+rVV10": -2.42, "optB88-vdW": -2.39, "RPBE": -2.23, "range": "0.19 eV, 8% of their mean size (0.14 eV without RPBE)", "signs": "agree"}, "rates": {"about": "By transition-state theory, at kT/h over the highest in free energy of the top and the two sides, with no tunnelling, diffusion or count of equivalent paths. Where two fragments meet, a constant is per site, and is to be multiplied by both coverages. The adsorbate's atoms vibrate harmonically on a rigid slab, with imaginary modes and those under 50 cm⁻¹ raised to that, which understates the entropy of what is loosely bound.", "°C": [200, 300, 400], "forward": {"rev-vdW-DF2_zero_point_change_to_the_top_eV": -0.17, "rev-vdW-DF2_prefactor_over_the_top_at_300_°C_per_s": "9.0e+13", "log10_rate_constant_per_s": {"rev-vdW-DF2": [5.0, 6.7, 7.9], "r²SCAN+rVV10": [5.8, 7.4, 8.5], "optB88-vdW": [6.0, 7.6, 8.7], "RPBE": [6.1, 7.6, 8.7], "range": [1.1, 0.9, 0.8], "range_without_RPBE": [1.0, 0.9, 0.8]}}, "backward": {"rev-vdW-DF2_zero_point_change_to_the_top_eV": -0.06, "rev-vdW-DF2_prefactor_over_the_top_at_300_°C_per_s": "9.5e+13", "log10_rate_constant_per_s": {"rev-vdW-DF2": [-20.3, -14.2, -9.9], "r²SCAN+rVV10": [-21.0, -14.8, -10.5], "optB88-vdW": [-20.5, -14.4, -10.1], "RPBE": [-18.7, -12.9, -8.8], "range": [2.3, 1.9, 1.7], "range_without_RPBE": [0.7, 0.6, 0.6]}}, "from_the_gas": {"about": "Of an ideal gas that is trapped at every collision, and then either leaves or takes this step, on 15 sites a nm².", "collisions_per_site_and_s_at_10_Pa": [14000.0, 13000.0, 12000.0], "log10_chance_per_collision": {"rev-vdW-DF2": [-0.8, -0.9, -0.9], "r²SCAN+rVV10": [0.0, -0.1, -0.1], "optB88-vdW": [-0.1, -0.2, -0.3], "RPBE": [-5.3, -4.5, -4.0], "range": [5.3, 4.4, 3.9], "range_without_RPBE": [0.8, 0.8, 0.8]}}}, "in_rev-vdW-DF2": {"apart": {"CH3OH*": "O to 1 Al", "CH3*": "C to 1 Al", "OH*": "O to 2 Al"}, "along_the_path": {"before": {"eV_against_the_top_on_the_structures_mesh": -0.99, "parting_C1–O5_Å": 1.46, "bonded": "O to 1 Al"}, "top": {"eV_against_the_top_on_the_structures_mesh": 0.0, "parting_C1–O5_Å": 2.12, "bonded": "O to 1 Al"}, "after": {"eV_against_the_top_on_the_structures_mesh": -2.81, "parting_C1–O5_Å": 3.37, "bonded": "C to 1 Al; O to 1 Al"}}, "at_the_top": {"bonds_to_the_slab_Å": {"O5–Al(s)": [1.81]}, "own_bonds_Å": {"C1–H2": 1.09, "C1–H3": 1.09, "C1–H4": 1.09, "O5–H6": 0.97}, "bader_charge_e": -0.62, "bader_charges_e": {"C1": 0.01, "H2": 0.04, "H3": 0.05, "H4": 0.04, "O5": -1.29, "H6": 0.54}, "work_function_eV": {"clean": 4.22, "with_it": 3.92}, "moment_of_the_cell_μB": 0.64, "largest_move_of_a_slab_atom_Å": 0.15, "wavenumbers_cm-1": "335i 41 66 82 101 120 302 429 525 550 769 841 1361 1365 3018 3190 3194 3635", "structure_Å": "C1 0.00 0.00 3.37; H2 1.04 -0.10 3.07; H3 -0.34 -0.56 4.23; H4 -0.55 0.90 3.08; O5 -0.76 -1.38 1.95; H6 -1.63 -1.60 2.33; Al(s) -0.73 -1.25 0.15"}}, "notes": ["No barrier was sought between the gas and its adsorbed state."], "doubts": ["Some of these results are doubtful; see the notes after them."], "notes_on_the_results": {"doubts": ["The top has a moment in r²SCAN+rVV10 that differs from rev-vdW-DF2's by over 2 μB, so that energy may include the slab's own magnetism."]}, "run_times": ["a search for a fragment's poses with the learned potential PET-MAD (90 atoms): 236 s on 16 vCPUs (AMD EPYC).", "a search for a step's saddles with the learned potential PET-MAD (90 atoms): 1,044 s on 16 vCPUs (AMD EPYC).", "rev-vdW-DF2 search for a saddle and its ends in our DFT code, with the learned potential PET-MAD choosing the steps, 3 runs (90 atoms): 613 to 1,018 s each on 16 vCPUs (AMD EPYC, Intel Xeon).", "rev-vdW-DF2 relaxation of a slab in our DFT code (84 atoms): 53 s on 16 vCPUs (Intel Xeon).", "rev-vdW-DF2 single point on a slab in our DFT code, with a search for lower electronic states, 4 runs (84 to 90 atoms): 25 to 654 s each on 16 vCPUs (AMD EPYC, Intel Xeon).", "r²SCAN+rVV10 single point on a slab in our DFT code, with a search for lower electronic states, 3 runs (84 to 90 atoms): 214 to 3,947 s each on 16 vCPUs (AMD EPYC, Intel Xeon).", "optB88-vdW single point on a slab in our DFT code, with a search for lower electronic states, 3 runs (84 to 90 atoms): 37 to 539 s each on 16 vCPUs (AMD EPYC, Intel Xeon).", "RPBE single point on a slab in our DFT code, with a search for lower electronic states, 3 runs (84 to 90 atoms): 58 to 354 s each on 16 vCPUs (Intel Xeon).", "searches for saddles and their ends with a learned potential, and not DFT (90 atoms): 30 s on one shared H100.", "rev-vdW-DF2 force constants of an adsorbate by finite differences in our DFT code, 2 runs (90 atoms): 682 to 1,453 s each on 16 vCPUs (Intel Xeon)."]}